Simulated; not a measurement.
{"formula": "Pd8InSn2", "space_group": "C2/m", "property": "optical response and colour of a metal", "method": {"name": "r²SCAN", "program": "dft", "known_error": "In our tests on 21 metals, its reflectance near 633 nm missed the measured one by 4 percentage points in the median, but by 19 to 28 in copper, TiN and AuAl₂, and in an earlier test by 38 in VN."}, "notes": ["The spectrum is that of independent particles, without local fields or spin–orbit coupling. The free electrons' damping isn't calculated, but taken as 0.1 eV. The transitions between bands are smeared by 0.1 eV, and their lifetimes, which would smooth peaks and dips, are left out.", "A reflectance is a flat surface's at normal incidence, and the colour is that of its mirror reflection in daylight. They and ε are means over polarisations. The film is free-standing and has that mean ε, and the sunlight is AM1.5G. The sphere is far smaller than the wavelength, and a value for a range is a mean over photon energy.", "The lowest plasmon is taken as the first energy at which ε₁ rises through zero with an ε₂ under 2, or under 5 if that zero is sharp."], "structure": {"cell": {"a": 14.47, "b": 4.11, "c": 6.396, "beta": 108.43}, "sites": [["Pd", "4i", 0.0925, 0, 0.4608], ["Pd", "4i", 0.1746, 0, 0.9227], ["Pd", "4i", 0.3461, 0, 0.7799], ["Pd", "4i", 0.4648, 0, 0.2642], ["In", "2a", 0, 0, 0], ["Sn", "4i", 0.2911, 0, 0.3336]], "relaxed_in": "r²SCAN", "starting_structure": "a calculated one from the Alexandria database"}, "values": {"unscreened_plasma_energy_of_free_electrons_eV": 5.55, "least_unscreened_plasma_energy_over_polarisations_eV": 5.41, "polarisation_of_plasmon_and_onset": "none, as they are those of the mean ε", "lowest_plasmon_eV": null, "interband_onset_eV": null, "reflectance_percent": {"450 nm": 51, "550 nm": 54, "633 nm": 57, "650 nm": 58}, "permittivity_at_633_nm": {"ε1": -5.5, "ε2": 15}, "interband_ε2": {"0.5 eV": 78, "0.75 eV": 30, "1 eV": 22, "1.25 eV": 17, "1.5 eV": 15, "2 eV": 14, "3 eV": 9.8, "5 eV": 6.1}, "plasmonic_quality_−ε1/ε2_at_633_nm": 0.37, "colour_CIELAB": {"L*": 79, "a*": 1, "b*": 4, "C*": 4}, "sunlight_absorbed_by_an_opaque_piece_percent": 35, "daylight_through_a_10_nm_film_percent": 31, "width_of_hyperbolic_range_eV": 0.0, "absorption_of_a_small_sphere_in_water_um2_per_um3": {"400 to 700 nm": 22, "700 to 1350 nm": 6.0}, "mean_interband_ε2_from_800_to_2500_nm": 27}, "ground_state": {"method": "r²SCAN", "program": "dft", "energy_above_hull_meV_per_atom": 54, "magnetic_order": "none"}, "notes_on_the_results": {"notes": ["The free electrons' plasma energy is 5.55 eV (5.8 nearly perpendicular to the ab plane, 5.4 along b and 5.4 at 6° from a). The mean ε₁ first rises through zero at 4.41 eV, but with an ε₂ of 6.7 that is too damped to count as a plasmon. The mean ε has no plasmon up to 24 eV.", "The mean ε₂ of the transitions between bands is already over 1 at 0.3 eV, the lowest energy that is looked at, so no onset is given.", "At 633 nm, depending on the polarisation, the reflectance runs from 56 to 59%, a contrast of 3 points.", "The absorption of a small sphere of it in water has no strong, clear peak between 0.5 and 5 eV, but rises to 66 μm² per μm³ by 5 eV. The sphere's plasmon needs ε₁ near −3.5 and a small ε₂.", "From 4.09 eV to 5.64 eV, ε₁ is negative for one polarisation and positive for another, and that is the widest of several such stretches. But to count as hyperbolic it has to be larger in size than ε₂ in both, and no such range is 0.05 eV wide. Within that stretch it comes nearest at 4.48 eV, where ε is −1.0 + 7.0i at 45° from a and 0.63 + 6.3i at 27° from c.", "The remaining notes are on the crystal's structure and ground state.", "Another structure of this formula, one from Alexandria in space group Immm, lies 28 meV per atom below the crystal."]}, "run_times": {"this_property": ["r²SCAN single point with independent-particle optics (11 atoms, 384 k-points, 190 bands, k·p interpolation between the k-points): 2.7 min on 16 vCPUs (Intel Xeon)."]}}